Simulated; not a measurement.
{"material": "amorphous Co₆₃Zr₁₄Ta₁₂Fe₁₁", "nominal_atomic_percent": {"Co": 63.0, "Fe": 11.0, "Ta": 12.0, "Zr": 14.0}, "how_its_cells_were_made": "The learned potential PET-OMat-S 1.0 cooled 4 melts of about 100 atoms (starting temperature 1800 to 2000 K) at 14 to 16 K/ps, with its pressure corrected to DFT's, to 45% of their starting temperature, and then to 300 K in a few ps. VASP, in r²SCAN at one k-point, with collinear spin from a ferromagnetic start, then relaxed each glass's atoms and volume at 0 K. So fast a quench leaves more disorder than a real glass has, and the composition may really crystallise or unmix.", "cell": "Number 1 of 4. One cell's values scatter about the glass's.", "atoms_in_the_cell": {"Co": 62, "Fe": 11, "Ta": 12, "Zr": 14}, "structure": {"method": "A learned potential's quench, relaxed in r²SCAN by VASP.", "cubic_cell_side_angstrom": 10.968, "positions_angstrom": {"Co": [[0.61, 6.42, 1.0], [6.87, 0.86, 10.86], [5.79, 3.77, 5.55], [0.09, 5.03, 7.16], [9.05, 6.12, 8.43], [2.81, 5.61, 10.72], [4.57, 5.93, 6.49], [7.35, 5.32, 1.4], [2.94, 9.63, 4.69], [2.46, 1.8, 10.06], [4.26, 0.27, 0.14], [6.99, 5.0, 7.36], [10.25, 2.62, 1.29], [9.11, 7.02, 1.32], [3.16, 7.05, 4.44], [3.33, 6.85, 1.68], [0.28, 3.0, 8.67], [6.9, 1.63, 2.64], [9.2, 3.86, 7.94], [10.08, 7.35, 10.13], [10.39, 7.15, 3.35], [5.66, 10.33, 4.82], [5.81, 7.73, 1.29], [2.83, 6.63, 8.49], [8.87, 3.24, 3.25], [3.27, 10.79, 2.63], [3.46, 2.42, 6.29], [2.38, 2.81, 3.46], [0.24, 9.99, 9.0], [8.02, 9.14, 0.51], [5.65, 1.32, 6.46], [4.28, 7.46, 10.36], [7.87, 3.11, 1.05], [9.91, 9.62, 2.8], [3.68, 4.45, 4.68], [9.86, 0.93, 4.32], [6.76, 6.13, 5.17], [3.74, 9.1, 0.86], [1.19, 9.9, 6.78], [1.72, 7.92, 10.61], [8.38, 5.55, 3.52], [3.72, 4.19, 2.07], [8.27, 4.22, 5.52], [1.89, 10.55, 0.32], [0.81, 5.56, 9.5], [8.99, 10.78, 10.06], [7.4, 8.78, 5.72], [4.85, 5.56, 8.99], [5.14, 8.07, 5.47], [2.99, 1.87, 1.38], [8.85, 2.17, 9.85], [0.16, 3.0, 3.56], [7.31, 0.57, 8.55], [10.25, 4.9, 2.22], [5.05, 3.63, 7.69], [10.17, 2.86, 5.86], [1.51, 3.59, 5.64], [7.86, 10.52, 3.94], [2.07, 5.83, 6.15], [10.62, 4.98, 4.69], [7.45, 2.54, 7.35], [4.48, 8.61, 3.17]], "Fe": [[7.91, 10.93, 6.37], [4.81, 7.91, 8.13], [0.95, 7.63, 5.11], [2.94, 8.21, 6.58], [3.94, 3.63, 10.28], [6.48, 3.95, 3.28], [3.67, 10.92, 6.51], [5.79, 9.92, 7.31], [1.77, 1.28, 7.88], [5.16, 5.42, 0.58], [6.8, 7.25, 7.34]], "Ta": [[8.82, 0.59, 1.59], [0.08, 1.18, 10.39], [5.93, 9.59, 10.02], [10.57, 9.34, 0.46], [10.03, 9.63, 5.29], [7.58, 1.88, 4.91], [2.54, 4.05, 8.21], [9.93, 0.91, 7.56], [5.14, 6.1, 3.3], [1.42, 3.68, 0.69], [5.35, 2.51, 1.05], [1.7, 5.43, 3.25]], "Zr": [[9.68, 4.62, 10.6], [9.17, 6.76, 5.91], [4.57, 1.73, 3.98], [2.92, 9.7, 9.05], [8.64, 9.05, 8.25], [0.75, 0.67, 2.32], [7.66, 8.07, 3.25], [5.94, 10.38, 1.99], [7.2, 6.86, 10.13], [6.79, 3.72, 9.69], [1.59, 8.58, 2.6], [4.74, 1.33, 8.86], [0.52, 7.63, 7.89], [1.38, 0.9, 5.22]]}}, "density": {"method": "The volume that VASP's r²SCAN gave after the learned potential's quench.", "known_error": "Against 31 measured amorphous metals it was 3% high on average, and its root-mean-square error in a change was 9%.", "g_per_cm3": 9.71}}